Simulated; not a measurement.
{"formula": "CuInS2", "space_group": "I-42d", "property": "Seebeck coefficient against doping and temperature", "of": {"carriers": "holes"}, "method": {"name": "Boltzmann equation at a constant relaxation time, on r²SCAN's bands with spin–orbit coupling", "program": "The DFT code and BoltzTraP2 26.3.1", "known_error": "In our tests on 18 doped crystals with gaps under 1 eV in r²SCAN, it missed 76 measured coefficients by 24 μV/K in the median, and nine in ten by under 100."}, "notes": ["BoltzTraP2 interpolated the bands from 153 k-points that symmetry leaves distinct, and misses further points near the edges by about 1 meV.", "The undoped values hang on the gap, and the coefficient above all on the assumption that electrons and holes have the same relaxation time. At 300 K they hold only for a perfect crystal, since a real one's defects can outnumber so few carriers.", "Each mass is that of one parabolic band with as many holes and the same conductivity or Seebeck coefficient. Those are of the holes alone, and count the undoped crystal's own among them.", "The values without an axis are for grains of all orientations side by side.", "While one sign of carrier conducts, the coefficient depends on how the relaxation time changes with energy, and not on its length. The second set of values has scattering in proportion to the density of states, which in doped crystals missed measurements by more, nearly always falling short, and sometimes had the wrong sign.", "Doping only moves the Fermi level in the static crystal's bands, which is crude at 10²¹ per cm³. Phonon drag and polarons are left out, and whether the crystal can be so doped or so heated isn't calculated.", "The remaining notes are on the crystal's structure and ground state.", "r²SCAN puts Cu's and Ag's filled d levels too high, so such a compound's gap is typically 0.6 to 1.1 eV too narrow, and can close."], "caution": "Some of these results are doubtful; see the notes after them.", "values": {"net_doping_per_cm3": [1e+18, 1e+19, 1e+20, 1e+21], "seebeck_coefficient_microvolt_per_K": {"300 K": [600, 406, 226, 80], "600 K": [-91, 451, 317, 141], "900 K": [-126, 43, 348, 181]}, "seebeck_coefficient_with_scattering_by_density_of_states_microvolt_per_K": {"300 K": [374, 262, 132, 44], "600 K": [-279, -334, 170, 85], "900 K": [-154, -205, -208, 98]}, "seebeck_coefficient_by_axis_microvolt_per_K": {"a": {"300 K": [603, 409, 227, 80], "600 K": [-100, 449, 317, 139], "900 K": [-132, 31, 345, 177]}, "c": {"300 K": [593, 400, 223, 80], "600 K": [-73, 456, 317, 144], "900 K": [-115, 66, 355, 187]}}, "conductivity_over_relaxation_time_1e18_per_ohm_m_s": {"300 K": [0.024, 0.24, 2.4, 24], "600 K": [0.13, 0.25, 2.3, 22], "900 K": [0.89, 0.66, 2.2, 20]}, "conductivity_over_relaxation_time_by_axis_1e18_per_ohm_m_s": {"a": {"300 K": [0.024, 0.24, 2.4, 24], "600 K": [0.13, 0.25, 2.3, 22], "900 K": [0.91, 0.66, 2.1, 20]}, "c": {"300 K": [0.026, 0.26, 2.5, 24], "600 K": [0.13, 0.26, 2.4, 23], "900 K": [0.85, 0.65, 2.3, 21]}}, "undoped_seebeck_coefficient_microvolt_per_K": {"300 K": -460, "600 K": -210, "900 K": -137}, "undoped_seebeck_coefficient_with_scattering_by_density_of_states_microvolt_per_K": {"300 K": -522, "600 K": -234, "900 K": -148}, "undoped_seebeck_coefficient_by_axis_microvolt_per_K": {"a": {"300 K": -466, "600 K": -214, "900 K": -142}, "c": {"300 K": -445, "600 K": -201, "900 K": -127}}, "undoped_conductivity_over_relaxation_time_1e18_per_ohm_m_s": {"300 K": 0.0025, "600 K": 0.19, "900 K": 0.95}, "undoped_conductivity_over_relaxation_time_by_axis_1e18_per_ohm_m_s": {"a": {"300 K": 0.0025, "600 K": 0.19, "900 K": 0.97}, "c": {"300 K": 0.0024, "600 K": 0.18, "900 K": 0.9}}, "undoped_carriers_of_each_sign_per_cm3": {"300 K": 8000000000000000.0, "600 K": 7.8e+17, "900 K": 4.8e+18}, "fermi_level_below_the_valence_band_top_eV": {"300 K": [-0.09, -0.03, 0.04, 0.16], "600 K": [-0.25, -0.15, -0.02, 0.14], "900 K": [-0.34, -0.28, -0.11, 0.1]}, "conductivity_mass_in_electron_masses": {"300 K": [1.2, 1.2, 1.2, 1.2], "600 K": [1.2, 1.2, 1.2, 1.3], "900 K": [1.3, 1.3, 1.3, 1.4]}, "seebeck_mass_in_electron_masses": {"300 K": [2.3, 2.3, 2.6, 2.8], "600 K": [2.7, 2.7, 2.7, 2.8], "900 K": [2.7, 2.7, 2.7, 2.7]}, "highest_power_factor_over_relaxation_time_1e10_W_per_m_K2_s": {"300 K": 17, "600 K": 44, "900 K": 66}, "doping_at_that_power_factor_per_cm3": {"300 K": 5e+20, "600 K": 1e+21, "900 K": 1e+21}, "seebeck_coefficient_at_that_power_factor_microvolt_per_K": {"300 K": 122, "600 K": 143, "900 K": 181}, "gap_of_these_bands_eV": 0.33}, "structure": {"cell": {"a": 5.522, "c": 11.131}, "sites": [["Cu", "4a", 0, 0, 0], ["In", "4b", 0, 0, 0.5], ["S", "8d", 0.2217, 0.25, 0.125]], "relaxed_in": "r²SCAN", "starting_structure": "a measured one from the Crystallography Open Database"}, "ground_state": {"method": "r²SCAN", "program": "dft", "energy_above_hull_meV_per_atom": 0, "magnetic_order": "none"}, "notes_on_the_results": {"notes": ["The undoped crystal's own electrons and holes change the coefficient by 10 μV/K or more up to 10¹⁹ per cm³ at 600 K and up to 10²⁰ at 900 K, and the second set's often at heavier doping and lower temperature too. Those values, of which some even have their sign reversed, hang on the gap, and on giving electrons and holes the same relaxation time. r²SCAN usually makes a gap too narrow. HSE06 gives these bands a gap of 1.19 eV.", "The bands have a gap of 0.33 eV, against a gap of 0.36 eV without spin–orbit coupling.", "Within 0.3 eV of their top, the valence bands have maxima at Γ (one valley) and at Γ (one valley, shared by 2 bands, 0.05 eV lower).", "The highest power factor is sought among the dopings of 10¹⁷ to 10²¹ per cm³ that give the coefficient the carriers' own sign, and leave the Fermi level within 0.5 eV of the gap. At 900 K it is still rising at one of those limits."]}, "run_times": {"this_property": ["r²SCAN+SOC single point with band energies, 4 runs (8 atoms, 147 k-points): from 10 s (bands at 12 k-points) to 19 s (bands at 63 k-points) on 16 vCPUs (AMD EPYC), summing to 62 s.", "BoltzTraP2, band interpolation and Boltzmann transport (8 atoms, 12 bands, 153 irreducible k-points): 9 s on 4 vCPUs (AMD EPYC).", "BoltzTraP2, band interpolation and search for valleys (8 atoms, 12 bands, 153 irreducible k-points): 10 s on 4 vCPUs (AMD EPYC).", "Together these used 18 vCPU-minutes."]}}